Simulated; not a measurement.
{"formula": "Ti2NbAuC", "space_group": "P4/mmm", "property": "electric field gradients and quadrupole couplings", "method": {"name": "r²SCAN", "program": "dft", "known_error": "These runs use the DFT code's usual PAW data, as the ground state did."}, "notes": ["The gradients are for atoms at rest. Vzz is the tensor's principal value of largest size. A coupling is the size of eQVzz/h, for the isotope's tabulated quadrupole moment Q (Stone, IAEA, INDC(NDS)-0833, 2021).", "Spin–orbit coupling is left out, which can move the gradients at and beside Au. In our tests it moved some heavy elements' by next to nothing, and Bi's in Bi₂Se₃ by over half.", "The gradients are those of the magnetic state, whose order, uneven filling of the orbitals or slight distortion can give a site a gradient or an asymmetry that the structure's symmetry forbids. Where it makes a site's atoms differ, the largest is given. An NQR line leaves out the hyperfine field of that order, which would split it."], "caution": "Some of these results are doubtful; see the notes after them.", "structure": {"cell": {"a": 4.184, "c": 4.262}, "sites": [["Ti", "2e", 0, 0.5, 0.5], ["Nb", "1a", 0, 0, 0], ["Au", "1c", 0.5, 0.5, 0], ["C", "1b", 0, 0, 0.5]], "relaxed_in": "r²SCAN", "starting_structure": "a calculated one from the Alexandria database"}, "values": {"sites": {"Ti": {"Vzz_1e21_V_per_m2": -11.3, "asymmetry": 0.23, "isotope": "49Ti", "quadrupole_coupling_size_MHz": 67.3, "highest_NQR_line_MHz": 14.3}, "Nb": {"Vzz_1e21_V_per_m2": -23.3, "asymmetry": 0.0, "isotope": "93Nb", "quadrupole_coupling_size_MHz": 180, "highest_NQR_line_MHz": 30.1}, "Au": {"Vzz_1e21_V_per_m2": 6.21, "asymmetry": 0.0, "Vzz_axis": "along c", "isotope": "197Au", "quadrupole_coupling_size_MHz": 82.2, "highest_NQR_line_MHz": 41.1}, "C": {"Vzz_1e21_V_per_m2": -0.43, "asymmetry": 0.0}}}, "ground_state": {"method": "r²SCAN", "program": "dft", "energy_above_hull_meV_per_atom": 75, "magnetic_order": "ferromagnetic"}, "notes_on_the_results": {"notes": ["By Löwdin's projections in the DFT code, Au's d orbitals hold 9.50 electrons, and dxy + dx²−y² − (dxz + dyz)/2 − dz² is −0.01, with z along the axis of Vzz. These counts move charge from anions to cations, so they compare only between sites with like neighbours, and to about 0.03 electron. A positive imbalance makes Vzz more positive, but uneven p orbitals, which aren't counted, often outweigh it.", "The gradient at Au is less sure than the known error says. Those of linear gold(I) were 11 to 38% too small, and those of square-planar gold(III) up to 1.9 mm/s off, most of all where the measured one is near zero.", "At Ti, Nb and C, a coarser mesh of k-points may change the gradient by up to a quarter, or by 0.04 × 10²¹ V/m² where it is small.", "The remaining notes are on the crystal's structure and ground state.", "DFT often gives a metal weak moments that the real one lacks, so this one's may not be real."]}, "run_times": {"this_property": ["r²SCAN single point with electric field gradients (5 atoms, 5,096 k-points, spin-polarised): 4.7 min on 4 vCPUs (Intel Xeon).", "r²SCAN single point with electric field gradients on a coarser k-mesh as a check (5 atoms, 2,420 k-points, spin-polarised): 1.9 min on 4 vCPUs (Intel Xeon).", "r²SCAN single point (5 atoms, 1,134 k-points, spin-polarised): 32 s on 4 vCPUs (AMD EPYC).", "Together these used 29 vCPU-minutes."]}}